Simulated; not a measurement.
{"film": "amorphous Ga–Zn oxide (Ga:Zn = 5:1)", "defect": "an oxygen vacancy", "method": "Plane-wave PAW DFT in VASP 6.6.1, with the potentials In_d, Ga_d_GW, Zn, O and H, at 450 eV, in a periodic amorphous cell of about 72 metal atoms, made self-consistent at the one k-point (¼, ¼, ¼). Each run begins with a rough one in PBEsol, which in a charged cell gives a BRMIX warning, as it starts from neutral atoms. Every run is a single point at a structure that r²SCAN relaxed in our DFT code, in a cell that a learned potential had quenched. A defect's structure is a minimum from a search about one site. It needn't be the lowest there, nor its charge the stable one. The cell has one defect for about 100 O, and a uniform background cancels any charge. Its O are matched to the perfect film's by the least movement, which also names any vacant site, and a distance from the defect is from the nearest of that site and its H. r²SCAN and LAK are meta-GGAs, and HSE06 is a screened hybrid. A quadrupole coupling, as NMR sees it, is C_Q = eQV_zz/h, where V_zz is the largest principal value in size of the electric field gradient at the nucleus, with the atoms at rest and no spin. η is that tensor's asymmetry, from 0 to 1, and near 1 the sign of C_Q means little. Q is 2.85783 for ²H, −25.58 for ¹⁷O, 772 for ¹¹⁵In, 107 for ⁷¹Ga and 122 for ⁶⁷Zn, in mb (Pyykkö, Mol. Phys. 116, 1328, 2018), the last good to 8%. The cores are frozen, so their polarisation is left out. The atoms described are any H, any hydroxyl's O, the nearest metal to any H on metal and, where electrons are trapped, the nearby metal or pair of metals whose spheres gain most s electrons in r²SCAN. Beside an H, those must also match the metals that hold the electrons in our DFT code. If that leaves no O or no metal, the most changed one is added, which is that within 4 Å whose 1s level the defect moves most, up or down. In, Ga and Zn count as bonded to O within 2.65, 2.35 and 2.5 Å, and to H within 2.45, 2.2 and 2.25, and H to O within 1.3.", "film's_making": "The film is modelled by 8 cubic, periodic and stoichiometric cells of 174 atoms, with no surface and no hydrogen of their own. A learned potential cooled each from a melt, at 10 K/ps from 1,900 to 700 K, at no pressure. r²SCAN relaxed the cells to zero pressure, though a cube keeps a shear stress of about 1 GPa, and aged them: it put a vacancy (neutral, and +2) or a proton at each O, or a hydride beside each metal atom, relaxed, undid that and relaxed again, and kept any form that was over 0.04 eV lower with no O–O or metal–metal bond. A wider search can still find lower ones. A sputtered or ALD film isn't made so, and its structure may differ.", "known_errors": "Against PySCF's r²SCAN with all electrons in 11 small molecules, the gradients at In, Ga and Zn were on average 10 to 12% too small with the usual potentials, and 2 to 4% with semicore ones, which free the next s and p shells. With either they were about 4% too small at O, and 3% too large at H. In four cells of amorphous InGaZnO₄, semicore potentials raised In's by 10%, Ga's by 9% and Zn's by 4%. No value here is corrected for that. In five defects' cells with the usual potentials, a cutoff of 600 eV or four k-points moved an element's in r²SCAN by under 1% on average. No larger cell was tried, and no second code has repeated a film.", "lab_check": "Against seven measured couplings of Zn, Ga and O in crystalline oxides and hydroxides, r²SCAN's median miss was 20%, which misses our bar of 15%, LAK's 20% and HSE06's 18%. r²SCAN's were 20 to 26% too small at three Ga, 43% at the one Zn, and up to 17% too large at three O. With semicore potentials, which we tried afterwards, its median miss was 18%. We found none at In or H, or in a film.", "series": "Quadrupole couplings: oxygen vacancies in amorphous Ga–Zn oxide (Ga:Zn = 5:1)", "cell": {"name": "cell 2, site 108, from a later search", "atoms_with_no_defect": "Ga60 Zn12 O102", "side_Å": 12.89, "film's_density_g/cm³": 5.2}, "charge": "+2", "metals_about_the_vacant_site_in_the_perfect_film": "Ga3Zn", "atoms_within_4_Å_of_the_defect_or_described_below,_by_their_numbers_in_this_cell,_xyz_in_Å": "the vacant site: 0.00 0.00 0.00; Zn 67: 2.03 -0.92 0.41; O 133: 0.69 -2.19 -0.50; O 157: -2.24 -0.35 -0.67; Ga 20: -2.04 -0.58 1.16; Ga 51: -0.25 2.21 1.10; O 85: -0.63 2.30 -0.71; O 119: -1.47 0.99 1.90; Ga 8: -1.65 1.19 -1.68; O 135: 1.45 -0.72 2.24; O 89: 1.51 1.89 1.50; O 123: -1.06 -1.93 1.90; O 142: 2.94 -0.10 -1.08; Ga 38: -0.35 -3.15 0.67; O 153: -0.75 0.69 -3.17; Ga 42: 0.43 -2.67 -2.26; Ga 12: 0.28 -1.71 3.23; Ga 10: 2.18 0.74 3.11; O 104: -1.17 -2.30 -3.00", "about_this_form": ["The film doesn't go back once this defect is undone, so its changes include a lasting rearrangement."], "nuclei": [{"nucleus": "¹⁷O of atom 133", "is": "the most changed O within 4 Å", "neighbours_(and_how_many_O_each_metal_has)": "Ga at 1.84 Å (4 O), Ga at 1.84 Å (4 O), Zn at 2.06 Å (4 O)", "from_the_defect_Å": 2.35, "in_the_perfect_film": "Ga at 1.83 Å (4 O), Ga at 1.87 Å (5 O), Zn at 2.07 Å (5 O)", "moved_from_there_Å": 0.48, "in_the_perfect_film_in_r²SCAN": {"C_Q_MHz": 5.04, "η": 0.15}, "C_Q_MHz": {"r²SCAN": 5.32, "LAK": 4.9, "HSE06": 5.53}, "η": {"r²SCAN": 0.21, "LAK": 0.24, "HSE06": 0.17}}, {"nucleus": "⁶⁷Zn of atom 67", "is": "the most changed metal within 4 Å", "neighbours": "O at 1.93, 1.93, 2.06 and 2.15 Å; nearest metal Ga at 3.09 Å", "from_the_defect_Å": 2.27, "in_the_perfect_film": "O at 1.99, 2.01, 2.01, 2.07 and 2.38 Å; nearest metal Ga at 3.16 Å", "moved_from_there_Å": 0.3, "in_the_perfect_film_in_r²SCAN": {"C_Q_MHz": 11.1, "η": 0.98}, "C_Q_MHz": {"r²SCAN": -26.3, "LAK": -26.6, "HSE06": -27.4}, "η": {"r²SCAN": 0.44, "LAK": 0.46, "HSE06": 0.43}}], "other_atoms_within_4_Å": {"columns": "the atom (and its neighbours), its distance from the defect in Å, C_Q in MHz in the perfect film in r²SCAN, the same here in r²SCAN, LAK and HSE06, and η here in r²SCAN", "rows": ["O 157 (Ga3) 2.36 5.15 4.91 4.62 5.02 0.29", "Ga 20 (4 O, was 5 O) 2.42 -17.2 25.3 25.1 26.0 0.14", "Ga 51 (4 O) 2.48 24.4 -17.1 -17.1 -17.7 0.24", "O 85 (Ga2Zn) 2.49 4.12 5.07 4.71 5.25 0.55", "O 119 (Ga3) 2.60 5.24 6.19 5.80 6.41 0.63", "Ga 8 (4 O) 2.64 -24.7 26.2 26.2 27.1 0.17", "O 135 (Ga2Zn) 2.76 5.67 5.86 5.50 6.04 0.16", "O 89 (Ga3) 2.84 6.04 5.42 5.05 5.61 0.45", "O 123 (Ga3) 2.91 4.11 4.16 3.91 4.30 0.70", "O 142 (Ga2Zn) 3.13 5.53 5.74 5.28 5.96 0.62", "Ga 38 (4 O, was 5 O) 3.24 -24.2 19.6 19.7 20.4 0.92", "O 153 (Ga2Zn) 3.33 5.12 5.44 5.00 5.64 0.51", "Ga 42 (4 O) 3.52 -14.8 -14.9 -14.8 -15.6 0.64", "Ga 12 (4 O, was 5 O) 3.67 -19.3 -16.1 -16.2 -16.6 0.66", "Ga 10 (5 O) 3.87 -23.5 -27.3 -27.7 -28.4 0.27", "O 104 (Ga2) 3.95 -5.08 5.18 4.83 5.35 0.95"]}, "run_times": ["r²SCAN ground state, with core levels and field gradients, in VASP, 2 runs (173 to 174 atoms): 493 to 605 s each on 16 vCPUs (AMD EPYC, Intel Xeon).", "LAK ground state, with core levels and field gradients, in VASP (173 atoms): 645 s on 16 vCPUs (AMD EPYC).", "HSE06 ground state, with core levels and field gradients, in VASP (173 atoms): 3,615 s on 16 vCPUs (Intel Xeon)."]}